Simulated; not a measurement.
{"formula": "LaPO4", "space_group": "P2_1/c", "property": "the electronic and static permittivities, Born charges and optical vibrations at Γ", "method": {"name": "the dielectric response, starting from the crystal as relaxed in r²SCAN+rVV10", "program": "our DFT code", "run_in": "r²SCAN+rVV10", "as_run": ["Our DFT code calculated the response to a field by perturbation theory in r²SCAN, and the vibrations at Γ from displacements in r²SCAN+rVV10, for the relaxed crystal."], "by_quantity": ["birefringence: r²SCAN, of the electrons alone, at long wavelengths; in size", "electronic permittivity: r²SCAN", "refractive index: r²SCAN, of the electrons alone, at long wavelengths"], "in_general": "Perturbation theory gives the electronic permittivity and, except in most magnets, the Born charges. Where it can't take the ground state's functional, another stands in. Harmonic vibrations give the ions' part. Against measurements, r²SCAN's electronic permittivity was typically 5% off (HSE06's 2%), at worst 31% high or 66% low, and the top frequency 3%. Across 120 crystals, r²SCAN's static permittivity was typically 4% off below 20, and 21% above. Our DFT code gives the electrons' response and force constants. A repeat uses VASP. Our own scripts take slopes where runs give only forces or Berry phases, impose symmetry and sum rules, find the modes, and apply Gonze and Lee's formulas."}, "notes": ["Our DFT code calculated the response to a field by perturbation theory in r²SCAN, and the vibrations at Γ from displacements in r²SCAN+rVV10, for the relaxed crystal."], "values": {"electronic_permittivity": "3.36 (in r²SCAN)", "static_permittivity": 11.7, "refractive_index": "1.833 (in r²SCAN)", "birefringence": "0.057 (in r²SCAN)", "lowest_optical_vibration_at_Γ_in_cm⁻¹": 87, "highest_vibration_at_Γ_without_the_longitudinal_shift_in_cm⁻¹": 1089, "highest_vibration_at_Γ_with_the_longitudinal_shift_in_cm⁻¹": 1168}, "structure": {"cell": {"a": 6.494, "b": 7.066, "c": 8.281, "beta": 126.68}, "sites": [["La", "4e", 0.1787, 0.1605, 0.281], ["P", "4e", 0.3093, 0.6647, 0.1955], ["O", "4e", 0.1178, 0.6678, 0.6197], ["O", "4e", 0.1982, 0.5079, 0.2515], ["O", "4e", 0.3281, 0.6093, 0.0247], ["O", "4e", 0.4152, 0.2158, 0.1281]], "relaxed_in": "r²SCAN+rVV10", "starting_structure": "a measured one from the Crystallography Open Database"}, "notes_on_the_results": {"notes": ["Electronic permittivity ε∞, with the ions held: 3.29 along b, and from 3.30 to 3.50 in the plane of a and c, with a mean of 3.36. Well below the gap and above the vibrations, the mean gives a refractive index of 1.833, and the birefringence is 0.057.", "Born charges in e, as means over directions: La +4.27, P +3.62 (principal values +3.33, +3.39 and +4.15), O1 −1.99 (principal values −2.62, −1.80 and −1.56), O2 −1.98 (principal values −2.93, −1.96 and −1.06), O3 −1.96 (principal values −2.74, −1.88 and −1.27), O4 −1.95 (principal values −2.82, −2.00 and −1.03).", "Static permittivity, with the ions free and the cell held: 10.9 along b, and from 11.4 to 12.8 in the plane of a and c, with a mean of 11.7. Of the 8.34 that the ions add to the mean, 1.82 comes from the vibration at 203 cm⁻¹ (kinetic energy 47% O and 44% La), 1.20 from that at 193 cm⁻¹ (58% O, 27% La and 15% P) and 1.07 from that at 149 cm⁻¹ (76% O and 15% La). The lowest vibration that adds 0.1 or more is at 91 cm⁻¹ (80% La and 15% O), and adds 0.16. The polar vibrations' mean frequency, weighted by what each adds and taken over inverse squares, is 182 cm⁻¹.", "Optical vibrations at Γ, without the longitudinal shift, run from 87 to 1089 cm⁻¹, and number 69. The lowest one's kinetic energy is 71% La and 24% O, and the highest one's 58% O and 42% P. With the field that a long polar wave brings, the highest frequency in any direction is 1168 cm⁻¹."]}, "run_times": {"this_calculation": ["Our DFT code, r²SCAN+rVV10 finite-difference Γ-point phonons with their ground state (24 atoms, 36 k-points): 16 min on 16 vCPUs (Intel Xeon).", "Our DFT code, r²SCAN DFPT permittivity and Born charges with their ground state (24 atoms, 36 k-points): 5.5 min on 16 vCPUs (Intel Xeon).", "Together these used 5.8 vCPU-hours."]}}